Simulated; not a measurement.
{"formula": "Na5Zr2F13", "space_group": "C2/m", "property": "band gap under pressure", "method": {"name": "r²SCAN, from cells of slightly less and more volume with the shape and atoms relaxed, at 0 K", "program": "dft", "known_error": "In our tests of r²SCAN on nine mostly stiff crystals without moments, the gap's dE/d ln V was on average 1.0 eV from the measured one and its dE/dP 7 meV per GPa, though a soft crystal's error per GPa can be many times that."}, "notes": ["The remaining notes are on the crystal's structure and ground state.", "The gap of a halide in r²SCAN is typically 25 to 35% too narrow, by our tests."], "caution": "Some of these results are doubtful; see the notes after them.", "values": {"gap_slope_with_pressure_meV_per_GPa": 18.4, "gap_slope_with_log_volume_eV": -0.94, "least_direct_gap_slope_with_log_volume_eV": -0.97, "hydrostatic_bulk_modulus_GPa": 51.2}, "structure": {"cell": {"a": 11.559, "b": 5.485, "c": 8.403, "beta": 97.22}, "sites": [["Na", "2a", 0, 0, 0], ["Na", "4i", 0.1642, 0, 0.4278], ["Na", "4i", 0.2778, 0, 0.8454], ["Zr", "4i", 0.4266, 0, 0.255], ["F", "2d", 0, 0.5, 0.5], ["F", "8j", 0.0623, 0.261, 0.249], ["F", "8j", 0.134, 0.2729, 0.9312], ["F", "8j", 0.1821, 0.2616, 0.6431]], "relaxed_in": "r²SCAN", "starting_structure": "a calculated one from the Materials Project"}, "ground_state": {"method": "r²SCAN", "program": "dft", "energy_above_hull_meV_per_atom": 0, "band_gap_eV": 7.04, "magnetic_order": "none"}, "notes_on_the_results": {"notes": ["With 2% less and more volume (steps of 0.02 in ln V), and the shape and atoms relaxed, the pressure changes by +1.08 and −0.97 GPa, which is a bulk modulus of 51.2 GPa. Each 1% of volume changes a by 0.38%, b by 0.33% and c by 0.30%, and the angles too.", "The r²SCAN gap changes by +19 meV when squeezed and by −19 meV when stretched, so dE/d ln V is −0.94 eV and dE/dP is 18.4 meV per GPa.", "The least direct gap changes by +19 meV when squeezed and by −20 meV when stretched, so its dE/d ln V is −0.97 eV and its dE/dP is 18.9 meV per GPa.", "A slope of under 1 eV in the volume is within the method's error, so even its sign is unsure.", "The remaining notes are on the crystal's structure and ground state.", "Learned potentials relaxed some other structures of this formula and put them higher, and DFT didn't calculate them, so one may still be lower."]}, "run_times": {"this_property": ["r²SCAN relaxation in a fixed cell, 7 runs (20 atoms, 180 k-points): from 11 s (1 step) to 37 s (5 steps) on 16 vCPUs (AMD EPYC), summing to 2.7 min.", "r²SCAN single point with band energies, 3 runs (20 atoms, 36 k-points, bands at 51 k-points): 7 to 13 s each on 16 vCPUs (AMD EPYC), summing to 28 s.", "Together these used 51 vCPU-minutes."]}}